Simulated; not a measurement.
{"series": "the step X–Y + H₂ → X–H + H–Y (X and Y are the bond's own atoms), at the bonds of one interface in a stack of nitrided SiO₂ on 4H-SiC(11-20), at interface 1, 4H-SiC(11-20) under nitrided SiO₂", "what_changes": "the bond", "about": "These values are gathered from the members' own records, and the series may have further members that aren't given here. A pair of members is compared in the methods that have both. The methods disagree on it if two put it in opposite orders, each by more than any stated margin, and it's otherwise too close to tell if one is within that margin. Signs are counted likewise. A percentage is null where the mean size is within the margin. Agreement between methods doesn't show that they're right.", "quantities": [{"quantity": "the barrier from the start, in eV", "methods_and_checks": ["Plane-wave PAW DFT, with waves that fade out about a cutoff of 510 eV and end at 561, the one k-point (¼, ¼, ¼) and 0.01 eV of Gaussian smearing. A learned potential proposed each route, and r²SCAN and HSE06 each relaxed its ends and its elastic band, unless a member's note says otherwise. The other hybrids are single points on HSE06's path, and the other functionals on r²SCAN's. Each member has its own lowest route, so the partner atoms can differ, as well as what the series changes. A route has a start and an end. Each is this route's own local minimum, with the reactants or the products side by side, and their lowest form can lie well under it. Against 10 measured activation energies of H₂'s reaction with dangling bonds and of the H's loss, with zero-point terms, HSE06 was 0.35 eV off on average (16% of their size). That missed our marks, but beat predicting no change between like cases. The others' mean misses were: HISS 0.36 eV (17%), r²SCAN 0.39 eV (18%). At the Si and Ge of a channel, its barriers counted from H₂ in the gas were on average 0.33 eV too low (21%), and its energies to free an H atom 0.48 eV too high (18%). Some of the measured barriers count from H₂ dissolved in the oxide, which could move that first error by 0.1 eV (6%) either way. Those are all in Si, SiGe, SiC or SiO₂, and no other material's, passivant's or step's energy was checked."], "members": [{"member": "one of the stack's own Si–N bonds, at Si145–N150, 0.8 Å into the 4H-SiC from interface 1, 4H-SiC(11-20) under nitrided SiO₂", "HSE06": 2.03, "HISS": 2.14, "r²SCAN": 2.07, "r²SCAN+rVV10": 2.08, "RPBE": 2.08}, {"member": "one of the stack's own Si–O bonds, at Si174–O246, 0.7 Å into the amorphous SiO₂ from interface 1, 4H-SiC(11-20) under nitrided SiO₂", "HSE06": 2.41, "HISS": 2.62, "r²SCAN": 2.46, "r²SCAN+rVV10": 2.45, "RPBE": 2.29}], "agreement": {"margin": 0.05, "all methods": {"on_each_member's_sign": {"agree": 2, "disagree": 0}, "on_each_pair's_order": {"agree": 1, "disagree": 0}}, "HISS against HSE06": {"on_each_member's_sign": {"agree": 2, "disagree": 0}, "on_each_pair's_order": {"agree": 1, "disagree": 0}, "mean_difference": 0.16, "mean_absolute_difference_as_percent_of_the_mean_size": 7.2, "mean_absolute_difference_in_changes_between_members_as_percent_of_their_mean_size": 26.3}, "r²SCAN against HSE06": {"on_each_member's_sign": {"agree": 2, "disagree": 0}, "on_each_pair's_order": {"agree": 1, "disagree": 0}, "mean_difference": 0.045, "mean_absolute_difference_as_percent_of_the_mean_size": 2.0, "mean_absolute_difference_in_changes_between_members_as_percent_of_their_mean_size": 2.6}, "r²SCAN+rVV10 against HSE06": {"on_each_member's_sign": {"agree": 2, "disagree": 0}, "on_each_pair's_order": {"agree": 1, "disagree": 0}, "mean_difference": 0.045, "mean_absolute_difference_as_percent_of_the_mean_size": 2.0, "mean_absolute_difference_in_changes_between_members_as_percent_of_their_mean_size": 2.6}, "RPBE against HSE06": {"on_each_member's_sign": {"agree": 2, "disagree": 0}, "on_each_pair's_order": {"agree": 1, "disagree": 0}, "mean_difference": -0.035, "mean_absolute_difference_as_percent_of_the_mean_size": 3.8, "mean_absolute_difference_in_changes_between_members_as_percent_of_their_mean_size": 44.7}}}, {"quantity": "the reverse barrier, in eV", "methods_and_checks": ["Plane-wave PAW DFT, with waves that fade out about a cutoff of 510 eV and end at 561, the one k-point (¼, ¼, ¼) and 0.01 eV of Gaussian smearing. A learned potential proposed each route, and r²SCAN and HSE06 each relaxed its ends and its elastic band, unless a member's note says otherwise. The other hybrids are single points on HSE06's path, and the other functionals on r²SCAN's. Each member has its own lowest route, so the partner atoms can differ, as well as what the series changes. A route has a start and an end. Each is this route's own local minimum, with the reactants or the products side by side, and their lowest form can lie well under it. Against 10 measured activation energies of H₂'s reaction with dangling bonds and of the H's loss, with zero-point terms, HSE06 was 0.35 eV off on average (16% of their size). That missed our marks, but beat predicting no change between like cases. The others' mean misses were: HISS 0.36 eV (17%), r²SCAN 0.39 eV (18%). At the Si and Ge of a channel, its barriers counted from H₂ in the gas were on average 0.33 eV too low (21%), and its energies to free an H atom 0.48 eV too high (18%). Some of the measured barriers count from H₂ dissolved in the oxide, which could move that first error by 0.1 eV (6%) either way. Those are all in Si, SiGe, SiC or SiO₂, and no other material's, passivant's or step's energy was checked."], "members": [{"member": "one of the stack's own Si–N bonds, at Si145–N150, 0.8 Å into the 4H-SiC from interface 1, 4H-SiC(11-20) under nitrided SiO₂", "HSE06": 0.99, "HISS": 1.17, "r²SCAN": 0.92, "r²SCAN+rVV10": 0.92, "RPBE": 0.76}, {"member": "one of the stack's own Si–O bonds, at Si174–O246, 0.7 Å into the amorphous SiO₂ from interface 1, 4H-SiC(11-20) under nitrided SiO₂", "HSE06": 0.6, "HISS": 0.73, "r²SCAN": 0.56, "r²SCAN+rVV10": 0.56, "RPBE": 0.48}], "agreement": {"margin": 0.05, "all methods": {"on_each_member's_sign": {"agree": 2, "disagree": 0}, "on_each_pair's_order": {"agree": 1, "disagree": 0}}, "HISS against HSE06": {"on_each_member's_sign": {"agree": 2, "disagree": 0}, "on_each_pair's_order": {"agree": 1, "disagree": 0}, "mean_difference": 0.155, "mean_absolute_difference_as_percent_of_the_mean_size": 19.5, "mean_absolute_difference_in_changes_between_members_as_percent_of_their_mean_size": 12.8}, "r²SCAN against HSE06": {"on_each_member's_sign": {"agree": 2, "disagree": 0}, "on_each_pair's_order": {"agree": 1, "disagree": 0}, "mean_difference": -0.055, "mean_absolute_difference_as_percent_of_the_mean_size": 6.9, "mean_absolute_difference_in_changes_between_members_as_percent_of_their_mean_size": 7.7}, "r²SCAN+rVV10 against HSE06": {"on_each_member's_sign": {"agree": 2, "disagree": 0}, "on_each_pair's_order": {"agree": 1, "disagree": 0}, "mean_difference": -0.055, "mean_absolute_difference_as_percent_of_the_mean_size": 6.9, "mean_absolute_difference_in_changes_between_members_as_percent_of_their_mean_size": 7.7}, "RPBE against HSE06": {"on_each_member's_sign": {"agree": 2, "disagree": 0}, "on_each_pair's_order": {"agree": 1, "disagree": 0}, "mean_difference": -0.175, "mean_absolute_difference_as_percent_of_the_mean_size": 22.0, "mean_absolute_difference_in_changes_between_members_as_percent_of_their_mean_size": 28.2}}}, {"quantity": "the reaction energy, in eV", "methods_and_checks": ["Plane-wave PAW DFT, with waves that fade out about a cutoff of 510 eV and end at 561, the one k-point (¼, ¼, ¼) and 0.01 eV of Gaussian smearing. A learned potential proposed each route, and r²SCAN and HSE06 each relaxed its ends and its elastic band, unless a member's note says otherwise. The other hybrids are single points on HSE06's path, and the other functionals on r²SCAN's. Each member has its own lowest route, so the partner atoms can differ, as well as what the series changes. A route has a start and an end. Each is this route's own local minimum, with the reactants or the products side by side, and their lowest form can lie well under it. Against 10 measured activation energies of H₂'s reaction with dangling bonds and of the H's loss, with zero-point terms, HSE06 was 0.35 eV off on average (16% of their size). That missed our marks, but beat predicting no change between like cases. The others' mean misses were: HISS 0.36 eV (17%), r²SCAN 0.39 eV (18%). At the Si and Ge of a channel, its barriers counted from H₂ in the gas were on average 0.33 eV too low (21%), and its energies to free an H atom 0.48 eV too high (18%). Some of the measured barriers count from H₂ dissolved in the oxide, which could move that first error by 0.1 eV (6%) either way. Those are all in Si, SiGe, SiC or SiO₂, and no other material's, passivant's or step's energy was checked."], "members": [{"member": "one of the stack's own Si–N bonds, at Si145–N150, 0.8 Å into the 4H-SiC from interface 1, 4H-SiC(11-20) under nitrided SiO₂", "HSE06": 1.04, "HISS": 0.97, "r²SCAN": 1.15, "r²SCAN+rVV10": 1.16, "RPBE": 1.31}, {"member": "one of the stack's own Si–O bonds, at Si174–O246, 0.7 Å into the amorphous SiO₂ from interface 1, 4H-SiC(11-20) under nitrided SiO₂", "HSE06": 1.81, "HISS": 1.88, "r²SCAN": 1.89, "r²SCAN+rVV10": 1.89, "RPBE": 1.81}], "agreement": {"margin": 0.05, "all methods": {"on_each_member's_sign": {"agree": 2, "disagree": 0}, "on_each_pair's_order": {"agree": 1, "disagree": 0}}, "HISS against HSE06": {"on_each_member's_sign": {"agree": 2, "disagree": 0}, "on_each_pair's_order": {"agree": 1, "disagree": 0}, "mean_difference": 0.0, "mean_absolute_difference_as_percent_of_the_mean_size": 4.9, "mean_absolute_difference_in_changes_between_members_as_percent_of_their_mean_size": 18.2}, "r²SCAN against HSE06": {"on_each_member's_sign": {"agree": 2, "disagree": 0}, "on_each_pair's_order": {"agree": 1, "disagree": 0}, "mean_difference": 0.095, "mean_absolute_difference_as_percent_of_the_mean_size": 6.7, "mean_absolute_difference_in_changes_between_members_as_percent_of_their_mean_size": 3.9}, "r²SCAN+rVV10 against HSE06": {"on_each_member's_sign": {"agree": 2, "disagree": 0}, "on_each_pair's_order": {"agree": 1, "disagree": 0}, "mean_difference": 0.1, "mean_absolute_difference_as_percent_of_the_mean_size": 7.0, "mean_absolute_difference_in_changes_between_members_as_percent_of_their_mean_size": 5.2}, "RPBE against HSE06": {"on_each_member's_sign": {"agree": 2, "disagree": 0}, "on_each_pair's_order": {"agree": 1, "disagree": 0}, "mean_difference": 0.135, "mean_absolute_difference_as_percent_of_the_mean_size": 9.5, "mean_absolute_difference_in_changes_between_members_as_percent_of_their_mean_size": 35.1}}}, {"quantity": "the top's height over the separated reactants, with the site neutral, any molecule in the gas and any carrier at the band edge of 4H-SiC, in eV", "methods_and_checks": ["Plane-wave PAW DFT, with waves that fade out about a cutoff of 510 eV and end at 561, the one k-point (¼, ¼, ¼) and 0.01 eV of Gaussian smearing. A learned potential proposed each route, and r²SCAN and HSE06 each relaxed its ends and its elastic band, unless a member's note says otherwise. The other hybrids are single points on HSE06's path, and the other functionals on r²SCAN's. Each member has its own lowest route, so the partner atoms can differ, as well as what the series changes. A route has a start and an end. Each is this route's own local minimum, with the reactants or the products side by side, and their lowest form can lie well under it. Against 10 measured activation energies of H₂'s reaction with dangling bonds and of the H's loss, with zero-point terms, HSE06 was 0.35 eV off on average (16% of their size). That missed our marks, but beat predicting no change between like cases. The others' mean misses were: HISS 0.36 eV (17%), r²SCAN 0.39 eV (18%). At the Si and Ge of a channel, its barriers counted from H₂ in the gas were on average 0.33 eV too low (21%), and its energies to free an H atom 0.48 eV too high (18%). Some of the measured barriers count from H₂ dissolved in the oxide, which could move that first error by 0.1 eV (6%) either way. Those are all in Si, SiGe, SiC or SiO₂, and no other material's, passivant's or step's energy was checked."], "members": [{"member": "one of the stack's own Si–N bonds, at Si145–N150, 0.8 Å into the 4H-SiC from interface 1, 4H-SiC(11-20) under nitrided SiO₂", "HSE06": 2.33, "HISS": 2.39, "r²SCAN": 2.28, "r²SCAN+rVV10": 2.17, "RPBE": 2.64}, {"member": "one of the stack's own Si–O bonds, at Si174–O246, 0.7 Å into the amorphous SiO₂ from interface 1, 4H-SiC(11-20) under nitrided SiO₂", "HSE06": 2.71, "HISS": 2.87, "r²SCAN": 2.67, "r²SCAN+rVV10": 2.55, "RPBE": 2.85}], "agreement": {"margin": 0.05, "all methods": {"on_each_member's_sign": {"agree": 2, "disagree": 0}, "on_each_pair's_order": {"agree": 1, "disagree": 0}}, "HISS against HSE06": {"on_each_member's_sign": {"agree": 2, "disagree": 0}, "on_each_pair's_order": {"agree": 1, "disagree": 0}, "mean_difference": 0.11, "mean_absolute_difference_as_percent_of_the_mean_size": 4.4, "mean_absolute_difference_in_changes_between_members_as_percent_of_their_mean_size": 26.3}, "r²SCAN against HSE06": {"on_each_member's_sign": {"agree": 2, "disagree": 0}, "on_each_pair's_order": {"agree": 1, "disagree": 0}, "mean_difference": -0.045, "mean_absolute_difference_as_percent_of_the_mean_size": 1.8, "mean_absolute_difference_in_changes_between_members_as_percent_of_their_mean_size": 2.6}, "r²SCAN+rVV10 against HSE06": {"on_each_member's_sign": {"agree": 2, "disagree": 0}, "on_each_pair's_order": {"agree": 1, "disagree": 0}, "mean_difference": -0.16, "mean_absolute_difference_as_percent_of_the_mean_size": 6.3, "mean_absolute_difference_in_changes_between_members_as_percent_of_their_mean_size": 0.0}, "RPBE against HSE06": {"on_each_member's_sign": {"agree": 2, "disagree": 0}, "on_each_pair's_order": {"agree": 1, "disagree": 0}, "mean_difference": 0.225, "mean_absolute_difference_as_percent_of_the_mean_size": 8.9, "mean_absolute_difference_in_changes_between_members_as_percent_of_their_mean_size": 44.7}}}]}